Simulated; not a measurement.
{"formula": "TiFe2", "space_group": "Fd-3m", "property": "magnetic ground state among collinear orders", "method": {"name": "r²SCAN", "program": "dft", "known_error": "On metals of V to Ni other than oxides and halides in our tests, it told rightly whether a magnet has a net moment or is an antiferromagnet in 82 of 96, made strong magnets' net moments 14% too large on average, and gave moments to 13 of 22 that have no magnetic order. Its competing phases and elements may have used any of our builds. Put on one zero, their energies agreed within 0.13 meV per atom in nine of ten, but about one magnetic run in fifty ended in another state."}, "notes": ["The moments are spins alone, and a site's is that within a sphere whose radius is about 0.4 of its atom's shortest bond.", "The polarisation is averaged over about 0.1 eV.", "Moments that are too large can reverse the polarisation's sign, as they do in iron.", "In our tests r²SCAN made most magnetic metals' net moments too large, a few by over half. A weak moment can be several times too large, and even a large one may not be real."], "caution": "Some of these results are doubtful; see the notes after them.", "structure": {"origin_choice": 2, "cell": {"a": 6.828}, "sites": [["Ti", "8a", 0.125, 0.125, 0.125], ["Fe", "16d", 0.5, 0.5, 0.5]], "relaxed_in": "r²SCAN", "starting_structure": "a calculated one from the Alexandria database"}, "values": {"magnetic_order": "ferrimagnetic", "kind_of_order_is_decided_in_this_method": true, "net_moment_μB_per_formula_unit": 3.38, "magnetisation_T": 0.99, "site_moments_μB": {"Ti": -1.05, "Fe": 2.49}, "spin_polarisation_at_fermi_level_percent": 6, "list_of_orders": [{"order": "the ground state's order (spins opposed in none of the Fe–Fe pairs at 2.41 Å, all of the Fe–Ti pairs at 2.83 Å and none of the Fe–Fe pairs at 4.18 Å)", "energy_meV_per_magnetic_atom": 0}, {"order": "spins opposed in 1/4 of the Fe–Fe pairs at 2.41 Å, 5/8 of the Fe–Ti pairs at 2.83 Å and half of the Fe–Fe pairs at 4.18 Å (0.4 μB on Ti)", "energy_meV_per_magnetic_atom": 198}, {"order": "spins opposed in 1/3 of the Fe–Fe pairs at 2.41 Å, 2/3 of the Fe–Ti pairs at 2.83 Å and 2/3 of the Fe–Fe pairs at 4.18 Å (0.4 μB on only half of the Ti)", "energy_meV_per_magnetic_atom": 269}]}, "measured": ["Measured on TiFe2 (P63/mmc): ordered moment 1.4 μB (for Fe, the largest, on the 6h site, at 4 K)."], "ground_state": {"method": "r²SCAN", "program": "dft", "energy_above_hull_meV_per_atom": 0}, "notes_on_the_results": {"notes": ["By their coarse meshes of k-points, the list's energies can be several meV off.", "This is the lowest state found from 14 collinear starts. The list's distances and energies, per Fe, are from rougher runs with fewer k-points, on the structure relaxed from parallel spins. Some spins of a parallel start turned over by themselves, so there is no relaxed parallel state to compare with. The list leaves out further states, from +323 up."]}}